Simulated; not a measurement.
{"formula": "Ca3Rh2Pt2Ge4", "space_group": "Immm", "property": "band gap", "method": {"name": "HSE06, without phonons or spin–orbit coupling", "program": "dft", "known_error": "In our tests HSE06 closed several narrow gaps, of up to 0.3 eV, and an optical one of 0.75 eV. A zero can also be false where the real crystal has a lower symmetry."}, "values": {"band_gap_eV": 0.0, "band_gap_with_spin_orbit_eV": null}, "structure": {"cell": {"a": 4.173, "b": 4.193, "c": 24.783}, "sites": [["Ca", "2a", 0, 0, 0], ["Ca", "4j", 0.5, 0, 0.3546], ["Rh", "4i", 0, 0, 0.2494], ["Pt", "4j", 0.5, 0, 0.0991], ["Ge", "4i", 0, 0, 0.4512], ["Ge", "4j", 0.5, 0, 0.1983]], "relaxed_in": "r²SCAN", "starting_structure": "a guess, made by putting other elements into another crystal's structure, and relaxing or resizing it with learned potentials"}, "ground_state": {"method": "r²SCAN", "program": "dft", "energy_above_hull_meV_per_atom": 0, "band_gap_eV": 0.0, "band_gap_with_spin_orbit_eV": 0.0, "magnetic_order": "none"}, "notes_on_the_results": {"notes": ["HSE06 with spin–orbit coupling wasn't run, since so plain a metal would have no gap with it either."]}, "run_times": {"this_property": ["HSE06 single point with band energies (11 atoms, 147 k-points, bands at 10 k-points): 33 s on 16 vCPUs (AMD EPYC)."]}}